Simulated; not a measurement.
{"material": "Pnma Co₂Si(101) on P4₂/mnm SnO₂(110)", "family": "metals on semiconductors and insulators", "design": {"substrate": "SnO2", "film": "Co2Si", "fit": 1}, "method": "One abrupt interface between two stoichiometric slabs in vacuum, at 0 K, with the film strained to the substrate. Indices are on the axes of each space group's standard setting. Each crystal was relaxed beforehand in r²SCAN+rVV10 in VASP. The learned potential PET-MAD ranked its faces and endings, and with D3 chose the arrangement, and but for magnetic metals and some other magnets set the film's thinning and inner displacements and each slab's far face, which DFT holds as they are. r²SCAN+rVV10 in our DFT code (PAW, 480 eV, dipole correction) relaxed up to 6 Å on each side of the interface, and the same atoms of each slab alone, for up to three pairs of endings. The values are those of the pair with the highest work of separation less the cost of its two cuts, which is the potential's less what the bare slabs gain in DFT. Band edges are those of the unstrained bulk crystals in HSE06, plus any spin–orbit shift from r²SCAN in VASP, lined up by the atoms' potentials in each slab's middle, and followed to the interface along any field there.", "check_against_measurements": {"summary": "The barriers were compared with published measurements on 249 pairs, whatever face was measured and with a pair's two barriers related by its measured gap, and were 0.45 eV off for electrons and 0.53 for holes (root mean square), with the largest misses on wide gaps. Their differences between two substrates under one metal beat predicting none, though for electrons only narrowly without the gaps of over 5 eV, but those between two metals on one substrate didn't: they were 0.44 eV off against 0.38, though 70% of those measured at 0.2 eV or more had the right sign. The works were compared with those of 62 pairs, mostly from liquid drops on ceramics or glass and then raised by 28% (the median by which the solid metals' calculated surface energies exceed their liquids' measured surface tensions), and were 0.76 J/m² too high on average, most of all on nitrides, SiC and diamond, and their differences were worse than predicting none (1.04 against 0.54 J/m²). The dipole is unchecked. Where two metals' barriers were calculated to differ by 0.65 eV or more, the measured difference was typically a third of that, so a ranking of metals is the calculation's, and may not hold in real contacts. The 25 electron barriers that were calculated at 0.6 eV or less, with 1.5 eV or more for holes, were 0.5 eV too low on average. About a fifth of the library was added after this comparison: most of its magnets, ordered alloys and semimetals, every crystal of over 24 atoms, and those with Pr, Nd or a noble gas. Eleven electron barriers with those metals, seven of them Cr's, were then 0.77 eV off, or 0.43 without Cr on BN, which was 2.2 eV too low. Three more were stopped unfinished.", "properties": {"electron barrier": {"bar": "missed, with an error in a change of substrate of 0.63 eV, against a bar of 0.40 and 1.31 for predicting no change", "least_change_taken_as_resolved": "0.65 eV"}, "hole barrier": {"bar": "missed, with an error in a change of substrate of 0.80 eV, against a bar of 0.40 and 1.71 for predicting no change", "least_change_taken_as_resolved": "0.8 eV"}}, "failed": {"a barrier's change between two metals on one substrate": "an error of 0.44 eV, against a bar of 0.40 and 0.38 for predicting no change", "work of separation": "an error in a change of 1.04 J/m², against a bar of 0.45 and 0.54 for predicting no change"}}, "known_limit": "Against measurements of liquid metals on crystals with a gap, this method's works of separation did worse than predicting no change. They are those of ideal, clean faces, and can be many times the measured ones, above all on diamond, SiC and nitrides.", "warnings": ["Co₂Si is taken to have no magnetic order, and so has no spin here, whether or not r²SCAN would give it a moment.", "Nothing tests how far the two crystals would react in time, or whether this interface could be grown. Other faces, endings or oxygen contents can give very different values."], "caution": "Some of these results are doubtful; see the notes after them.", "substrate": {"formula": "SnO2", "space_group": "P4_2/mnm", "lattice_lengths_A": [4.752, 4.752, 3.205], "face": "(110)", "cells_in_the_ending": 1, "outer_planes_before_relaxing": "O, Sn₂O₂ at 1.3 Å, O at 2.6 Å", "on_the_relaxed_bare_face": "each element's outermost atom lies at a depth of 0.0 Å for O and 1.2 Å for Sn", "hse06_gap_eV": 2.85, "r2scan_rvv10_gap_without_spin_orbit_coupling_eV": 1.75, "spin_orbit_coupling_included": true, "bare_ionisation_energy_eV": 9.12, "bare_electron_affinity_eV": 6.27}, "film": {"formula": "Co2Si", "space_group": "Pnma", "lattice_lengths_A": [4.798, 3.659, 6.982], "face": "(101)", "cells_in_the_ending": 1, "outer_planes_before_relaxing": "Co, Co₂Si at 0.5 Å, Co at 0.9 Å, Si at 1.2 Å", "on_the_relaxed_bare_face": "each element's outermost atom lies at a depth of 0.0 Å for Co and 0.1 Å for Si", "note": "The lattice lengths are the unstrained crystal's, and the bare levels the strained film's.", "bare_work_function_eV": 4.93}, "fit": "2 cells of Co₂Si(101) on 3 of SnO₂(110), with [010] along [1-11], in 64.6 Å² and 180 atoms; the film is strained by +4.6% and −0.4% in the plane and −1.6% along its normal", "values": {"electron_barrier_eV": -0.13, "hole_barrier_eV": 2.98, "work_of_separation_J_per_m2": 2.09, "shortest_distance_across_A": 1.81, "interface_dipole_eV": -1.2}, "standard_errors": {"work_of_separation_J_per_m2": 0.07, "electron_barrier_eV": 0.21, "hole_barrier_eV": 0.21, "interface_dipole_eV": 0.2, "shortest_distance_across_A": 0.05}, "definitions": {"electron_barrier_eV": "The substrate's conduction edge less the Fermi level.", "hole_barrier_eV": "The Fermi level less the substrate's valence edge.", "work_of_separation_J_per_m2": "The energy to part the interface into two relaxed slabs, with the film still strained.", "shortest_distance_across_A": "The shortest distance between an atom of the substrate and one of the film.", "interface_dipole_eV": "How far joining raises the film's levels against the substrate's, from where a common vacuum level puts them.", "standard_errors": "Rough allowances for tied endings, a field in a slab, charge in r²SCAN's bands or a semimetal's gap on the k-mesh. They aren't statistical, and leave out the method's own error."}, "search": ["the learned potential PET-MAD, with D3's dispersion, relaxed 30 placings of 3 pairs of endings, and has a work of separation of 2.10 J/m² for this one", "SnO₂ ends, before relaxing and in one cell of its face, in O, Sn₂O₂ at 1.3 Å, O at 2.6 Å", "Co₂Si ends, before relaxing and in one cell of its face, in Co, Co₂Si at 0.5 Å, Co at 0.9 Å, Si at 1.2 Å"], "other_endings": ["in the same DFT with Co₂Si ending in Si, Co at 0.3 Å, Co₂Si at 0.7 Å, Co at 1.2 Å, which ranks 0.08 J/m² behind: electron barrier −0.25 eV, hole barrier 3.10 eV, dipole −1.18 eV and work of separation 1.96 J/m², with a bare work function of 4.83 eV for Co₂Si and Si–O nearest across (its joined cell's furthest atom, of Si, moved 0.54 Å; less sure, for charge in r²SCAN's own bands and a negative barrier)", "in the same DFT with Co₂Si ending in Co₂Si, Co at 0.5 Å, Si at 0.8 Å, Si at 1.6 Å, which ranks 0.26 J/m² behind: electron barrier −0.19 eV, hole barrier 3.04 eV, dipole −1.36 eV and work of separation 2.00 J/m², with a bare work function of 4.72 eV for Co₂Si and Si–O nearest across (its joined cell's furthest atom, of Si, moved 0.35 Å; less sure, for charge in r²SCAN's own bands and a negative barrier)", "another pair of endings ties with the first, in this ranking or in the potential's alone, so its values could have come first"], "bonding": "shortest distance across 1.81 Å (Si–O, the film's atom first); contacts within 1.17 times their covalent radii and 0.7 Å of both atoms' shortest: Si–O 1.5 per nm² at 1.81 Å, Co–O 9.3 per nm² at 1.84–2.10 Å, Co–Sn 6.2 per nm² at 2.58–3.07 Å", "structure": {"cell_A": [[3.205, 6.72, 0.0], [-6.41, 6.72, 0.0], [0.0, 0.0, 44.8]], "symbols": "O Sn Sn O O O O Sn Sn O O O O Sn Sn O O O O Sn Sn O O O O Sn Sn O O O O Sn Sn O O O O Sn Sn O O O O Sn Sn O O O O Sn Sn O O O O Sn Sn O O O O Sn Sn O O O O Sn Sn O O O O Sn Sn O O O O Sn Sn O O O O Sn Sn O O O O Sn Sn O O O O Sn Sn O O O O Sn Sn O O O Co Si Co Co Co Si Si Co Co Co Si Co Co Si Co Co Co Si Si Co Co Co Si Co Co Si Co Co Co Si Si Co Co Co Si Co Co Si Co Co Co Si Si Co Co Co Si Co Co Si Co Co Co Si Si Co Co Co Si Co Co Si Co Co Co Si Si Co Co Co Si Co", "substrate_atoms": 108, "positions_from_the_learned_potential_A": [[3.2, 6.72, 6.98], [-3.21, 10.08, 8.42], [-4.81, 6.72, 8.15], [-1.6, 8.83, 8.16], [-1.6, 11.32, 8.15], [-3.2, 13.44, 9.6], [-3.21, 10.08, 10.41], [-3.2, 6.72, 11.64], [-1.6, 10.08, 11.73], [-4.81, 5.4, 11.69], [-1.6, 8.03, 11.69], [-3.2, 10.08, 12.99], [-3.2, 6.72, 13.74], [-3.2, 10.08, 15.04], [-1.6, 6.72, 15.04], [-1.6, 8.77, 15.04], [-1.6, 11.39, 15.04], [-3.2, 6.72, 16.35], [-3.2, 10.08, 17.1], [-3.2, 6.72, 18.4], [-1.6, 10.08, 18.4], [-4.81, 5.41, 18.4], [-1.6, 8.03, 18.4], [-3.2, 10.08, 19.71], [-3.2, 6.72, 20.46], [-3.21, 10.08, 21.69], [-1.59, 6.73, 21.78], [-1.6, 8.79, 21.73], [-1.6, 11.39, 21.82], [-3.18, 6.8, 23.11], [-3.2, 9.97, 23.72], [-3.21, 6.61, 25.15], [-1.6, 10.1, 24.91], [-4.85, 5.35, 24.78], [-1.64, 8.1, 25.43], [-3.23, 10.03, 26.36], [-0.0, 6.72, 6.98], [-0.0, 3.36, 8.42], [1.6, 6.72, 8.15], [-4.81, 8.83, 8.16], [1.6, 4.6, 8.15], [0.0, 6.72, 9.6], [-0.0, 3.36, 10.41], [-3.2, 13.44, 11.64], [-4.81, 10.08, 11.73], [1.6, 5.4, 11.69], [-4.81, 8.03, 11.69], [-0.0, 3.36, 12.99], [0.0, 0.0, 13.74], [0.0, 3.36, 15.04], [-4.81, 6.72, 15.04], [-4.81, 8.77, 15.04], [1.6, 4.67, 15.04], [0.0, 0.0, 16.35], [0.0, 3.36, 17.1], [0.0, 0.0, 18.4], [-4.81, 10.08, 18.4], [1.6, 5.41, 18.4], [-4.81, 8.03, 18.4], [0.0, 3.36, 19.71], [0.0, 0.0, 20.46], [-0.0, 3.36, 21.7], [-4.82, 6.73, 21.8], [-4.81, 8.78, 21.75], [1.6, 4.67, 21.83], [-0.04, 0.08, 23.16], [0.0, 3.21, 23.76], [-3.18, 13.36, 25.28], [-4.78, 9.99, 24.95], [1.6, 5.3, 25.09], [-4.77, 7.98, 25.09], [-0.0, 3.15, 26.36], [-3.21, 6.72, 6.98], [-0.0, 10.08, 8.42], [-1.6, 6.72, 8.15], [-1.6, 2.11, 8.16], [-1.6, 4.6, 8.15], [-3.2, 6.72, 9.6], [-0.0, 10.08, 10.41], [-0.0, 6.72, 11.64], [-1.6, 3.36, 11.73], [-1.6, 5.4, 11.69], [1.6, 8.03, 11.69], [-3.2, 3.36, 12.99], [-0.0, 6.72, 13.74], [-0.0, 10.08, 15.04], [1.6, 6.72, 15.04], [-1.6, 2.05, 15.04], [-1.6, 4.67, 15.04], [-0.0, 6.72, 16.35], [-0.0, 10.08, 17.1], [-0.0, 6.72, 18.4], [-1.6, 3.36, 18.4], [-1.6, 5.41, 18.4], [1.6, 8.03, 18.4], [-0.0, 10.08, 19.71], [-0.0, 6.72, 20.46], [0.0, 10.08, 21.69], [1.6, 6.73, 21.8], [-1.6, 2.07, 21.73], [-1.6, 4.67, 21.82], [0.01, 6.82, 23.17], [0.01, 9.87, 23.73], [-0.03, 6.6, 25.27], [-1.61, 3.3, 24.95], [-1.56, 5.33, 24.79], [1.54, 8.0, 25.48], [-3.17, 3.78, 26.24], [-4.77, 8.18, 37.82], [-1.92, 4.92, 37.61], [0.07, 6.06, 37.49], [2.76, 7.08, 37.46], [-2.34, 7.14, 37.28], [-4.57, 6.06, 37.13], [0.24, 2.07, 36.15], [-0.55, 4.33, 35.82], [-3.97, 7.83, 35.58], [-3.04, 5.43, 35.54], [-0.99, 6.56, 35.39], [-6.33, 6.82, 35.02], [0.84, 5.79, 34.17], [-4.5, 6.04, 33.87], [-2.47, 7.17, 33.72], [-1.53, 4.79, 33.67], [-4.91, 8.24, 33.39], [0.6, 3.86, 33.04], [-0.71, 6.47, 32.33], [-3.2, 5.44, 31.99], [1.41, 5.54, 31.71], [-5.65, 6.52, 31.67], [-3.62, 7.65, 31.52], [-0.96, 4.54, 31.16], [-1.8, 6.85, 30.35], [0.9, 3.78, 30.02], [-5.07, 8.27, 29.82], [-4.16, 5.88, 29.81], [0.45, 6.04, 29.57], [-1.96, 4.96, 29.14], [-3.48, 7.46, 28.35], [-5.84, 6.57, 27.93], [-1.06, 6.61, 27.79], [-0.06, 4.33, 27.94], [0.18, 2.04, 27.77], [-3.44, 5.43, 27.42], [-3.17, 11.54, 37.82], [-0.32, 8.28, 37.61], [-1.54, 2.7, 37.49], [1.16, 3.72, 37.46], [-0.74, 10.51, 37.28], [-2.97, 9.42, 37.13], [1.84, 5.43, 36.15], [1.05, 7.69, 35.82], [-2.37, 11.19, 35.58], [-1.44, 8.79, 35.54], [-2.59, 3.2, 35.39], [-4.73, 10.18, 35.02], [-0.77, 2.43, 34.17], [-2.9, 9.4, 33.87], [-0.87, 10.53, 33.72], [0.07, 8.15, 33.67], [-3.31, 11.6, 33.39], [2.21, 7.22, 33.04], [-2.31, 3.11, 32.34], [-1.6, 8.8, 31.99], [-0.18, 2.18, 31.7], [-4.03, 9.88, 31.68], [-1.99, 11.0, 31.53], [0.65, 7.91, 31.19], [-0.16, 10.22, 30.36], [2.51, 7.13, 29.98], [-3.46, 11.63, 29.87], [-2.56, 9.16, 29.82], [-1.15, 2.6, 29.52], [-0.42, 8.26, 29.18], [-1.77, 10.88, 28.56], [-4.13, 9.88, 28.12], [-2.87, 3.21, 27.96], [1.35, 7.61, 27.74], [1.86, 5.43, 27.9], [-2.04, 8.8, 27.37]], "relaxed_positions_A": [[3.2, 6.72, 6.98], [-3.21, 10.08, 8.42], [-4.81, 6.72, 8.15], [-1.6, 8.83, 8.16], [-1.6, 11.32, 8.15], [-3.2, 13.44, 9.6], [-3.21, 10.08, 10.41], [-3.2, 6.72, 11.64], [-1.6, 10.08, 11.73], [-4.81, 5.4, 11.69], [-1.6, 8.03, 11.69], [-3.2, 10.08, 12.99], [-3.2, 6.72, 13.74], [-3.2, 10.08, 15.04], [-1.6, 6.72, 15.04], [-1.6, 8.77, 15.04], [-1.6, 11.39, 15.04], [-3.2, 6.72, 16.35], [-3.2, 10.08, 17.1], [-3.2, 6.72, 18.4], [-1.6, 10.08, 18.4], [-4.81, 5.41, 18.4], [-1.6, 8.03, 18.4], [-3.2, 10.08, 19.71], [-3.2, 6.72, 20.46], [-3.2, 10.08, 21.71], [-1.59, 6.73, 21.79], [-1.6, 8.78, 21.7], [-1.6, 11.39, 21.79], [-3.18, 6.8, 23.11], [-3.19, 9.95, 23.73], [-3.21, 6.62, 25.18], [-1.61, 10.11, 24.96], [-4.86, 5.36, 24.81], [-1.62, 8.12, 25.49], [-3.25, 10.05, 26.38], [-0.0, 6.72, 6.98], [-0.0, 3.36, 8.42], [1.6, 6.72, 8.15], [-4.81, 8.83, 8.16], [1.6, 4.6, 8.15], [0.0, 6.72, 9.6], [-0.0, 3.36, 10.41], [-3.2, 13.44, 11.64], [-4.81, 10.08, 11.73], [1.6, 5.4, 11.69], [-4.81, 8.03, 11.69], [0.0, 3.36, 12.99], [0.0, 0.0, 13.74], [0.0, 3.36, 15.04], [-4.81, 6.72, 15.04], [-4.81, 8.77, 15.04], [1.6, 4.67, 15.04], [0.0, 0.0, 16.35], [0.0, 3.36, 17.1], [0.0, 0.0, 18.4], [-4.81, 10.08, 18.4], [1.6, 5.41, 18.4], [-4.81, 8.03, 18.4], [0.0, 3.36, 19.71], [0.0, 0.0, 20.46], [0.0, 3.36, 21.71], [-4.82, 6.73, 21.81], [-4.81, 8.78, 21.72], [1.6, 4.67, 21.79], [-0.03, 0.06, 23.14], [0.01, 3.24, 23.75], [-3.18, 13.37, 25.3], [-4.78, 9.99, 24.97], [1.61, 5.31, 25.06], [-4.79, 7.99, 25.08], [-0.03, 3.17, 26.36], [-3.21, 6.72, 6.98], [-0.0, 10.08, 8.42], [-1.6, 6.72, 8.15], [-1.6, 2.11, 8.16], [-1.6, 4.6, 8.15], [-3.2, 6.72, 9.6], [-0.0, 10.08, 10.41], [-0.0, 6.72, 11.64], [-1.6, 3.36, 11.73], [-1.6, 5.4, 11.69], [1.6, 8.03, 11.69], [-3.2, 3.36, 12.99], [0.0, 6.72, 13.74], [0.0, 10.08, 15.04], [1.6, 6.72, 15.04], [-1.6, 2.05, 15.04], [-1.6, 4.67, 15.04], [0.0, 6.72, 16.35], [0.0, 10.08, 17.1], [0.0, 6.72, 18.4], [-1.6, 3.36, 18.4], [-1.6, 5.41, 18.4], [1.6, 8.03, 18.4], [0.0, 10.08, 19.71], [0.0, 6.72, 20.46], [-0.0, 10.08, 21.71], [1.6, 6.73, 21.81], [-1.6, 2.07, 21.72], [-1.6, 4.67, 21.79], [0.0, 6.81, 23.15], [-0.01, 9.9, 23.73], [-0.01, 6.61, 25.31], [-1.61, 3.31, 24.94], [-1.55, 5.34, 24.81], [1.56, 8.0, 25.34], [-3.16, 3.74, 26.25], [-4.79, 8.18, 37.87], [-1.94, 4.91, 37.66], [0.05, 6.05, 37.55], [2.74, 7.07, 37.51], [-2.36, 7.14, 37.34], [-4.59, 6.05, 37.19], [0.22, 2.06, 36.2], [-0.57, 4.32, 35.88], [-3.99, 7.82, 35.64], [-3.06, 5.42, 35.59], [-1.01, 6.55, 35.44], [-6.35, 6.81, 35.07], [0.82, 5.78, 34.22], [-4.52, 6.03, 33.92], [-2.48, 7.16, 33.77], [-1.54, 4.78, 33.72], [-4.93, 8.24, 33.44], [0.59, 3.85, 33.1], [-0.73, 6.46, 32.36], [-3.21, 5.44, 32.05], [1.41, 5.52, 31.75], [-5.66, 6.51, 31.72], [-3.63, 7.65, 31.57], [-0.97, 4.52, 31.21], [-1.81, 6.85, 30.39], [0.9, 3.76, 30.04], [-5.07, 8.24, 29.87], [-4.16, 5.87, 29.85], [0.42, 6.0, 29.62], [-1.94, 4.93, 29.17], [-3.41, 7.45, 28.41], [-5.81, 6.57, 28.0], [-1.09, 6.63, 27.86], [-0.03, 4.36, 27.95], [0.19, 2.07, 27.78], [-3.44, 5.42, 27.45], [-3.18, 11.54, 37.87], [-0.33, 8.27, 37.66], [-1.55, 2.69, 37.55], [1.14, 3.71, 37.51], [-0.76, 10.5, 37.34], [-2.98, 9.41, 37.19], [1.83, 5.42, 36.2], [1.04, 7.68, 35.88], [-2.39, 11.18, 35.64], [-1.45, 8.78, 35.59], [-2.61, 3.19, 35.44], [-4.74, 10.17, 35.07], [-0.78, 2.42, 34.22], [-2.92, 9.39, 33.92], [-0.88, 10.52, 33.77], [0.06, 8.14, 33.72], [-3.33, 11.6, 33.44], [2.19, 7.21, 33.1], [-2.33, 3.1, 32.39], [-1.6, 8.78, 32.06], [-0.18, 2.17, 31.74], [-4.05, 9.88, 31.73], [-1.99, 11.0, 31.59], [0.66, 7.9, 31.24], [-0.17, 10.23, 30.42], [2.49, 7.12, 30.01], [-3.44, 11.61, 29.94], [-2.54, 9.17, 29.87], [-1.15, 2.61, 29.55], [-0.41, 8.27, 29.23], [-1.78, 10.89, 28.58], [-4.15, 9.85, 28.17], [-2.9, 3.22, 28.0], [1.37, 7.58, 27.87], [1.91, 5.41, 27.96], [-2.02, 8.84, 27.42]], "largest_force_eV_per_A": 0.067}, "notes_on_the_results": {"warnings": ["The Fermi level has reached r²SCAN's own conduction band, whose carriers hold it back, so the barriers are less sure. The edges are read just behind the relaxed atoms.", "A negative barrier's size isn't reliable, since the edges were corrected after the charge had settled, and the k-mesh misses the band's extremum. It means that there is little or no barrier, and that the other is about the gap.", "Co₂Si relaxed to a volume 6% under that of the measured structure from which it started."]}, "run_times": ["structure search with the learned potential PET-MAD and D3 (180 atoms): 550 s on 16 vCPUs (AMD EPYC).", "r²SCAN+rVV10 potentials and edges of a bulk crystal in our DFT code (6 atoms): 6 s on 16 vCPUs (Intel Xeon).", "HSE06 band edges of a bulk crystal in our DFT code (6 atoms): 5 s on 16 vCPUs (AMD EPYC).", "r²SCAN+rVV10 relaxation of a slab in our DFT code, 7 runs (72 to 180 atoms): 55 to 1,415 s each on 16 vCPUs (AMD EPYC, Intel Xeon).", "r²SCAN+rVV10 single point of a slab in our DFT code, 3 runs (180 atoms): 324 to 399 s each on 60 vCPUs (AMD EPYC).", "r²SCAN+rVV10 single point of a slab in our DFT code, 4 runs (72 to 108 atoms): 94 to 308 s each on 16 vCPUs (AMD EPYC, Intel Xeon)."]}